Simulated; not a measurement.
{"formula": "YZn3P3", "space_group": "P6_3/mmc", "property": "electronic permittivity and Born charges", "method": {"name": "HSE06 perturbation theory, with the ions held, on the structure from r²SCAN", "program": "dft", "known_error": "In our tests of HSE06 on 19 crystals without moments, the electronic permittivity was typically 2% from the measured one, and at worst 35% too low."}, "notes": ["The indices and the reflectance, at normal incidence, hold well below the gap and above the vibrations, and the polarisability is by Clausius and Mossotti's relation. A single permittivity is a mean over directions, and the single index and the reflectance follow from the mean electronic permittivity. The principal indices are listed lowest first, and the birefringence is their spread.", "Tensors have x along a and y in the plane of a and b, and a Born tensor is that of the atom at its site's listed position, with a row for each direction of the field. An element's sites are numbered in the structure's order.", "The structure's stability wasn't tested in HSE06."], "caution": "Some of these results are doubtful; see the notes after them.", "structure": {"cell": {"a": 3.972, "c": 19.798}, "sites": [["Y", "2a", 0, 0, 0], ["Zn", "2c", "1/3", "2/3", 0.25], ["Zn", "4f", "1/3", "2/3", 0.629], ["P", "2d", "1/3", "2/3", 0.75], ["P", "4f", "1/3", "2/3", 0.0848]], "relaxed_in": "r²SCAN", "starting_structure": "a calculated one from the Materials Project"}, "values": {"electronic_permittivity": 10.7, "refractive_index": 3.28, "principal_refractive_indices": [3.255, 3.255, 3.316], "birefringence": 0.061, "reflectance_below_the_gap": 0.283, "electronic_polarisability_Å3_per_formula_unit": 24.7, "electronic_permittivity_tensor": [[10.6, 0, 0], [0, 10.6, 0], [0, 0, 11.0]], "born_charges_e": [{"site": "Y", "mean": 3.86, "tensor": [[4.06, 0, 0], [0, 4.06, 0], [0, 0, 3.44]]}, {"site": "Zn1", "mean": 1.74, "tensor": [[1.84, 0, 0], [0, 1.84, 0], [0, 0, 1.52]]}, {"site": "Zn2", "mean": 2.11, "tensor": [[1.84, 0, 0], [0, 1.84, 0], [0, 0, 2.64]]}, {"site": "P1", "mean": -2.68, "tensor": [[-2.03, 0, 0], [0, -2.03, 0], [0, 0, -3.99]]}, {"site": "P2", "mean": -3.56, "tensor": [[-3.78, 0, 0], [0, -3.78, 0], [0, 0, -3.13]]}]}, "ground_state": {"method": "r²SCAN", "program": "dft", "energy_above_hull_meV_per_atom": 0, "magnetic_order": "none"}, "notes_on_the_results": {"notes": ["Where the gap without exact exchange is narrow or closed, as it is here, HSE06's electronic permittivity can be far off.", "The remaining notes are on the crystal's structure and ground state.", "In r²SCAN, a gap as narrow as this crystal's is often half the real one, or less."]}, "run_times": {"this_property": ["HSE06 single point (14 atoms, 72 k-points): 30 s on 16 vCPUs (AMD EPYC).", "HSE06 DFPT permittivity and Born charges with their ground state (14 atoms, 72 k-points, 1,024-point k-mesh for the field's response in a reduced basis, 9-point k-mesh for the exact exchange in that response): 28 min on 32 vCPUs (AMD EPYC).", "Together these used 15 vCPU-hours."]}}